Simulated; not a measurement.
{"formula": "TlFeTc2O8", "space_group": "P-1", "property": "magnetic ground state among collinear orders", "method": {"name": "r²SCAN+U (U = 2.5 eV on Fe)", "program": "dft", "known_error": "On oxides and halides with a U in our tests, it told rightly whether a magnet has a net moment or is an antiferromagnet in 158 of 184, missed measured ordered moments by 0.3 μB on average, and gave an order to 10 of 11 that really have none. Its competing phases and elements may have used any of our builds. Put on one zero, their energies agreed within 0.13 meV per atom in nine of ten, but about one magnetic run in fifty ended in another state."}, "notes": ["The moments are spins alone, and a site's is that within a sphere whose radius is about 0.4 of its atom's shortest bond.", "The values with spin–orbit coupling rest on a further run, with no atom moved and the spins started along c. All the others leave it out.", "The crystal's structure is within 0.1 Å of space group C2/m.", "With a U, an order of the d orbitals can distort a crystal far more than it really does."], "caution": "Some of these results are doubtful; see the notes after them.", "structure": {"cell": {"a": 5.347, "b": 5.372, "c": 7.892, "alpha": 85.57, "beta": 86, "gamma": 65.67}, "sites": [["Tl", "1a", 0, 0, 0], ["Fe", "1b", 0, 0, 0.5], ["Tc", "2i", 0.376, 0.3724, 0.287], ["O", "2i", 0.2276, 0.2197, 0.4398], ["O", "2i", 0.2312, 0.7257, 0.3137], ["O", "2i", 0.2669, 0.7682, 0.6843], ["O", "2i", 0.3214, 0.3055, 0.0868]], "relaxed_in": "r²SCAN+U (U = 2.5 eV on Fe)", "starting_structure": "a calculated one from the Alexandria database"}, "values": {"magnetic_order": "ferromagnetic", "kind_of_order_is_decided_in_this_method": true, "net_moment_μB_per_formula_unit": 3.0, "magnetisation_T": 0.17, "site_moments_μB": {"Fe": 3.45, "Tc": -0.2}, "spin_polarisation_at_fermi_level_percent": -100, "whole_band_gap_of_the_insulating_spin_eV": 2.73, "with_spin_orbit": {"sizes_of_spin_moments_μB": {"Fe": 3.45, "Tc": 0.2}, "net_spin_moment_μB_per_formula_unit": 3.0}, "without_it_on_the_same_k_points": {"sizes_of_spin_moments_μB": {"Fe": 3.45, "Tc": 0.2}, "net_spin_moment_μB_per_formula_unit": 3.0}, "list_of_orders": [{"order": "parallel spins", "energy_meV_per_magnetic_atom": 0}, {"order": "spins opposed in none of the Fe–Fe pairs at 5.35 Å, none at 5.37 Å and all at 7.89 Å", "energy_meV_per_magnetic_atom": 4.3}, {"order": "spins opposed in none of the Fe–Fe pairs at 5.35 Å, half at 5.37 Å and all at 7.89 Å", "energy_meV_per_magnetic_atom": 27}, {"order": "spins opposed in none of the Fe–Fe pairs at 5.35 Å, all at 5.37 Å and none at 7.89 Å", "energy_meV_per_magnetic_atom": 42}, {"order": "spins opposed in all of the Fe–Fe pairs at 5.35 Å, all at 5.37 Å and all at 7.89 Å", "energy_meV_per_magnetic_atom": 89}]}, "ground_state": {"method": "r²SCAN+U", "program": "dft", "energy_above_hull_meV_per_atom": 88}, "notes_on_the_results": {"notes": ["By their coarse meshes of k-points, the list's energies can be several meV off.", "The polarisation is averaged over about 0.1 eV, and is negative since it favours the minority spin.", "The crystal's relaxation began in space group C2/m with 12 atoms in the primitive cell, and didn't keep that symmetry.", "The pairs that O bridges at over 140° are Fe–O–Tc at 3.63 Å (150°), all opposed.", "This is the lowest state found from 19 collinear starts. The list's distances and energies, per Fe, are from rougher runs with fewer k-points, on the structure relaxed from parallel spins. With the two compared states relaxed and with the full k-points, the best other state lies 4.0 meV per Fe higher. The list leaves out further states, from +45 up.", "The electrons with a U may settle in several states, and this is the lowest that a search found in this cell. The orbitals with a U have less symmetry than the starting structure, and the atoms were free to follow.", "It is a half-metal, with its gap in the majority spin.", "The crystal comes out as a metal with its U, which suits insulators: a U favours moments, and an order of charges or orbitals that would open a gap can be missed."]}}